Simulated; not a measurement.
{"formula": "Ag3AsO4", "space_group": "P-43n", "property": "shifts of the vibrations at Γ with pressure", "method": {"name": "harmonic modes at Γ, from force constants by perturbation theory in r²SCAN, in cells with 1% less and more volume, with the shape and atoms relaxed", "program": "The DFT code, with our own scripts for the modes and their slopes", "known_error": "In our tests on 14 insulators without moments, half of 62 measured slopes, all under 10 cm⁻¹ per GPa, were met within 0.4, and nine in ten within 1.1."}, "notes": ["A Grüneisen parameter is −d ln ν/d ln V, and a slope is that times the frequency over the bulk modulus, both at zero pressure and 0 K.", "A line whose frequency is imaginary or zero is given no shift.", "Under 50 cm⁻¹ neither a Grüneisen parameter nor a slope counts as a value, since a small error in the forces can change them much.", "In our tests, two codes' Grüneisen parameters differed by up to 0.15 for lines above 170 cm⁻¹, and mostly by up to 0.4 for those from 90 to 150, and none under 90 was compared. For a line near 90 cm⁻¹ that pressure softens fast, they were −5.9 and −4.4.", "Polar modes are taken at their transverse frequencies.", "A negative frequency is an imaginary one.", "The k-points can move a metal's low modes far: in our tests a denser mesh raised one by half in one metal, and made a large imaginary one real in another.", "The remaining notes are on the crystal's structure and ground state.", "A real form can lie above another if it is made at high pressure or temperature. DFT can also misrank two forms, as r²SCAN puts rutile above anatase, and hcp Co above bcc.", "r²SCAN puts Cu's and Ag's filled d levels too high, so such a compound's gap is typically 0.8 to 1.5 eV too narrow, and can close."], "caution": "Some of these results are doubtful; see the notes after them.", "structure": {"cell": {"a": 6.139}, "sites": [["Ag", "6c", 0.25, 0.5, 0], ["As", "2a", 0, 0, 0], ["O", "8e", 0.1601, 0.1601, 0.1601]], "relaxed_in": "r²SCAN", "starting_structure": "a calculated one from the Materials Project"}, "values": {"highest_mode_slope_cm-1_per_GPa": 4.7, "highest_mode_gruneisen_parameter": 0.53, "least_gruneisen_parameter_of_modes_from_50_cm-1": 0.39, "modes": [{"frequency_cm-1": -28, "symmetry": "T2", "allowed_in": "Raman and infrared", "gruneisen_parameter": null, "slope_cm-1_per_GPa": null, "kinetic_energy_and_motion": "Ag 86%"}, {"frequency_cm-1": 44, "symmetry": "T1", "allowed_in": "neither Raman nor infrared", "gruneisen_parameter": null, "slope_cm-1_per_GPa": null, "kinetic_energy_and_motion": "Ag 72%, As 16%"}, {"frequency_cm-1": 48, "symmetry": "E", "allowed_in": "Raman", "gruneisen_parameter": null, "slope_cm-1_per_GPa": null, "kinetic_energy_and_motion": "Ag 100%"}, {"frequency_cm-1": 70, "symmetry": "A2", "allowed_in": "neither Raman nor infrared", "gruneisen_parameter": 2.8, "slope_cm-1_per_GPa": 2.3, "kinetic_energy_and_motion": "Ag 100%"}, {"frequency_cm-1": 81, "symmetry": "T2", "allowed_in": "Raman and infrared", "gruneisen_parameter": 2.0, "slope_cm-1_per_GPa": 1.9, "kinetic_energy_and_motion": "Ag 74%, O 25%"}, {"frequency_cm-1": 87, "symmetry": "T1", "allowed_in": "neither Raman nor infrared", "gruneisen_parameter": 1.9, "slope_cm-1_per_GPa": 1.9, "kinetic_energy_and_motion": "Ag 95%"}, {"frequency_cm-1": 132, "symmetry": "T2", "allowed_in": "Raman and infrared", "gruneisen_parameter": 2.9, "slope_cm-1_per_GPa": 4.5, "kinetic_energy_and_motion": "O 42%, Ag 40%, As 18%; stretches Ag–O"}, {"frequency_cm-1": 184, "symmetry": "T2", "allowed_in": "Raman and infrared", "gruneisen_parameter": 2.8, "slope_cm-1_per_GPa": 6.0, "kinetic_energy_and_motion": "O 51%, Ag 28%, As 21%; stretches Ag–O"}, {"frequency_cm-1": 186, "symmetry": "T1", "allowed_in": "neither Raman nor infrared", "gruneisen_parameter": 2.29, "slope_cm-1_per_GPa": 4.9, "kinetic_energy_and_motion": "As 49%, O 27%, Ag 25%; shifts AsO₄ groups"}, {"frequency_cm-1": 259, "symmetry": "T1", "allowed_in": "neither Raman nor infrared", "gruneisen_parameter": 2.31, "slope_cm-1_per_GPa": 6.9, "kinetic_energy_and_motion": "O 94%; turns AsO₄ groups"}, {"frequency_cm-1": 316, "symmetry": "E", "allowed_in": "Raman", "gruneisen_parameter": 0.69, "slope_cm-1_per_GPa": 2.5, "kinetic_energy_and_motion": "O 100%; bends AsO₄ groups"}, {"frequency_cm-1": 378, "symmetry": "T2", "allowed_in": "Raman and infrared", "gruneisen_parameter": 0.52, "slope_cm-1_per_GPa": 2.3, "kinetic_energy_and_motion": "O 78%, As 20%; bends AsO₄ groups"}, {"frequency_cm-1": 383, "symmetry": "E", "allowed_in": "Raman", "gruneisen_parameter": 0.9, "slope_cm-1_per_GPa": 4.0, "kinetic_energy_and_motion": "O 100%; bends AsO₄ groups"}, {"frequency_cm-1": 390, "symmetry": "T1", "allowed_in": "neither Raman nor infrared", "gruneisen_parameter": 0.58, "slope_cm-1_per_GPa": 2.6, "kinetic_energy_and_motion": "O 85%; bends AsO₄ groups"}, {"frequency_cm-1": 751, "symmetry": "T2", "allowed_in": "Raman and infrared", "gruneisen_parameter": 0.55, "slope_cm-1_per_GPa": 4.8, "kinetic_energy_and_motion": "O 80%, As 20%; stretches As–O antisymmetrically"}, {"frequency_cm-1": 761, "symmetry": "A2", "allowed_in": "neither Raman nor infrared", "gruneisen_parameter": 0.39, "slope_cm-1_per_GPa": 3.5, "kinetic_energy_and_motion": "O 100%; stretches As–O symmetrically"}, {"frequency_cm-1": 765, "symmetry": "A1", "allowed_in": "Raman", "gruneisen_parameter": 0.41, "slope_cm-1_per_GPa": 3.6, "kinetic_energy_and_motion": "O 100%; stretches As–O symmetrically"}, {"frequency_cm-1": 772, "symmetry": "T1", "allowed_in": "neither Raman nor infrared", "gruneisen_parameter": 0.53, "slope_cm-1_per_GPa": 4.7, "kinetic_energy_and_motion": "O 79%, As 21%; stretches As–O antisymmetrically"}], "bulk_modulus_GPa": 86}, "ground_state": {"method": "r²SCAN", "program": "dft", "energy_above_hull_meV_per_atom": 9, "magnetic_order": "none"}, "notes_on_the_results": {"notes": ["The lowest frequency is too near zero to tell whether the crystal would distort, since for such a vibration a real one under 60 cm⁻¹ can't be told from an imaginary one.", "Its harmonic spectrum, by frozen waves, has a mode of 28i cm⁻¹ at Γ, so the crystal may distort at 0 K, and all of this is for the undistorted structure.", "The remaining notes are on the crystal's structure and ground state.", "The crystal lies 9 meV per atom above another structure of this formula, one built by analogy with a form of Ag₃VO₄, in space group C2/c."]}, "run_times": {"this_property": ["r²SCAN relaxation in a fixed cell, 3 runs (16 atoms, 500 k-points): from 10 s (1 step) to 18 s (3 steps) on 16 vCPUs (AMD EPYC), summing to 44 s.", "r²SCAN DFPT Γ-point phonons with their ground state, 3 runs (16 atoms, 500 k-points): 14 to 16 min each on 16 vCPUs (AMD EPYC), summing to 44 min.", "Together these used 12 vCPU-hours."]}}